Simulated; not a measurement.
{"formula": "CsCeBeSe4", "space_group": "P2_1/m", "property": "magnetic ground state among collinear orders", "method": {"name": "r²SCAN+rVV10", "program": "dft", "known_error": "On compounds of Ce, Yb and the actinides in our tests, it told rightly whether a magnet has a net moment or is an antiferromagnet in 29 of 41, and gave moments to 30 of 43 that have no magnetic order. Its competing phases and elements may have used any of our builds. Put on one zero, their energies agreed within 0.13 meV per atom in nine of ten, but about one magnetic run in fifty ended in another state."}, "notes": ["The moments are spins alone, and a site's is that within a sphere whose radius is about 0.4 of its atom's shortest bond.", "The polarisation is averaged over about 0.1 eV.", "r²SCAN leaves the 4f electron of trivalent Ce at the Fermi level, which can make an insulator a metal. A partly filled 4f shell has several states in r²SCAN, and a calculation can end in one that is up to 0.1 eV per atom above the lowest.", "r²SCAN+rVV10 can give a metal moments that are too large, or that the real one lacks, and can choose the wrong order."], "caution": "Some of these results are doubtful; see the notes after them.", "values": {"magnetic_order": "ferromagnetic", "kind_of_order_is_decided_in_this_method": false, "net_moment_μB_per_formula_unit": 0.17, "magnetisation_T": 0.01, "site_moments_μB": {"Ce": 0.25}, "spin_polarisation_at_fermi_level_percent": 76, "list_of_orders": [{"order": "spins opposed in none of the Ce–Ce pairs at 4.63 Å, none at 4.72 Å, none at 5.74 Å and all at 9.15 Å", "energy_meV_per_magnetic_atom": 0.0}, {"order": "parallel spins", "energy_meV_per_magnetic_atom": 0}, {"order": "spins opposed in all of the Ce–Ce pairs at 4.63 Å, none at 4.72 Å, none at 5.74 Å and none at 9.15 Å (0.4 μB on Ce)", "energy_meV_per_magnetic_atom": 0.6}, {"order": "spins opposed in all of the Ce–Ce pairs at 4.63 Å, none at 4.72 Å, none at 5.74 Å and all at 9.15 Å (0.4 μB on Ce)", "energy_meV_per_magnetic_atom": 0.6}, {"order": "spins opposed in half of the Ce–Ce pairs at 4.63 Å, half at 4.72 Å, all at 5.74 Å and half at 9.15 Å", "energy_meV_per_magnetic_atom": 8.8}]}, "structure": {"cell": {"a": 7.051, "b": 5.773, "c": 9.931, "beta": 104.58}, "sites": [["Cs", "2e", 0.2368, 0.25, 0.0389], ["Ce", "2e", 0.2633, 0.25, 0.5536], ["Be", "2e", 0.7376, 0.25, 0.6611], ["Se", "2e", 0.5505, 0.25, 0.8041], ["Se", "2e", 0.5973, 0.25, 0.4347], ["Se", "4f", 0.0058, 0.0038, 0.3019]], "relaxed_in": "r²SCAN+rVV10", "starting_structure": "a calculated one from the Alexandria database"}, "ground_state": {"method": "r²SCAN+rVV10", "program": "dft", "energy_above_hull_meV_per_atom": 57}, "notes_on_the_results": {"notes": ["By their coarse meshes of k-points, the list's energies can be several meV off.", "The magnetic order is undecided, since the lowest states are too close to rank with confidence. The values are for one of them. The pairs that Se bridges at over 140° are Ce–Se–Ce at 5.77 Å (143°).", "This is the lowest state found from 11 collinear starts. The list's distances and energies, per Ce, are from rougher runs with fewer k-points, on the structure relaxed from parallel spins. With the two compared states relaxed and with the full k-points, the best other state lies within 0.1 meV per Ce of it. The list leaves out further states, from +6.0 up."]}}